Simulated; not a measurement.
{"formula": "La8Ge5Si", "space_group": "I-4", "property": "relaxed structure and formation energy", "method": {"name": "r²SCAN", "program": "dft", "known_error": "On alloys and other crystals with few anions or none in our tests, it missed measured formation enthalpies by 0.05 eV per atom and volumes by 1.5% on average. Its competing phases and elements may have used any of our builds. Put on one zero, their energies agreed within 0.13 meV per atom in nine of ten, but about one magnetic run in fifty ended in another state."}, "notes": ["A learned potential took the relaxation's first steps, and DFT finished it. No distortion of lower symmetry was looked for, except any that an order of spins or orbitals brings, so the crystal may be unstable against one.", "The hull is built from a list of measured and predicted phases of these elements, in the same method. Most of those were relaxed by a learned potential and then loosely by DFT, which in a few left the potential's cell as it was.", "A label such as La1 counts that element's sites, in the structure's order.", "The formation energy is relative to double hcp La, diamond Ge and diamond Si.", "Our list of phases has no other structure of this formula, so none was compared."], "caution": "Some of these results are doubtful; see the notes after them.", "structure": {"cell": {"a": 9.391, "c": 9.382}, "sites": [["La", "8g", 0.0653, 0.1851, 0.309], ["La", "8g", 0.0658, 0.3159, 0.9412], ["Ge", "2a", 0, 0, 0], ["Ge", "8g", 0.1253, 0.2502, 0.625], ["Si", "2c", 0, 0.5, 0.25]], "relaxed_in": "r²SCAN", "before_relaxation": {"source": "a calculated one from the Alexandria database", "space_group": "I-4", "cell": {"a": 9.369, "c": 9.356}, "sites": [["La", "8g", 0.0664, 0.1845, 0.3076], ["La", "8g", 0.0671, 0.3174, 0.9428], ["Ge", "2a", 0, 0, 0], ["Ge", "8g", 0.1253, 0.2502, 0.6251], ["Si", "2c", 0, 0.5, 0.25]]}}, "values": {"formation_energy_eV_per_atom": -0.939, "energy_above_hull_meV_per_atom": 0, "cohesive_energy_eV_per_atom": 4.9, "band_gap_eV": 0.0, "states_at_fermi_level_per_eV_per_atom": 0.02, "unenhanced_sommerfeld_coefficient_mJ_per_K2_per_mol_of_atoms": 0.05, "density_g_per_cm3": 6.03, "volume_Å3_per_atom": 29.55, "magnetic_order": "none", "dimensions_of_bonding": 3, "is_polar": false, "nearest_neighbours_Å": {"La–Si": 3.07, "La–Ge": 3.08}, "neighbours": {"La1": "1 Si at 3.07 Å, 5 Ge at 3.08 to 3.45 Å and 3 La (1 at 3.66, 1 at 3.68 and 1 at 3.69 Å)", "La2": "5 Ge (3 at 3.08, 1 at 3.43 and 1 at 3.44 Å), 1 Si at 3.43 Å and 3 La (1 at 3.66, 1 at 3.67 and 1 at 3.68 Å)", "Ge1": "8 La (4 at 3.08 and 4 at 3.44 Å)", "Ge2": "8 La at 3.08 to 3.45 Å", "Si": "8 La (4 at 3.07 and 4 at 3.43 Å)"}, "lowest_mixture_of_other_formulas": [{"formula": "La4Ge3", "space_group": "I-43d", "share_of_atoms": 0.833, "formation_energy_eV_per_atom": -0.974, "structure_is_by_analogy": true}, {"formula": "La4Si3", "space_group": "I-43d", "share_of_atoms": 0.167, "formation_energy_eV_per_atom": -0.762, "structure_is_by_analogy": true}], "energy_above_that_mixture_meV_per_atom": 0}, "notes_on_the_results": {"notes": ["The states at the Fermi level are averaged over about 0.1 eV. Its bands overlap so little that this average may be what gives it most of them, so they and the Sommerfeld coefficient are only rough.", "The relaxed crystal is itself among the listed phases, one from Alexandria.", "No lower state came from starting with parallel spins.", "It has no gap, as the valence and conduction bands overlap, by at least 0.19 eV.", "Its bands, in r²SCAN, touch or overlap only slightly, and that functional can close a real gap."]}, "run_times": {"relaxation_and_ground_state": ["The learned potential PET-MAD, first guess at the structure, which DFT may not use (14 atoms): 12 s on 4 vCPUs (AMD EPYC).", "r²SCAN single point, 2 runs (14 atoms): 23 s (96 k-points, light settings) and 26 s (3×3×3 k-mesh, spin-polarised) on 4 vCPUs (AMD EPYC).", "r²SCAN single point, 3 runs (14 atoms): from 11 s (6×6×6 k-mesh) to 16 s (96 k-points, spin-polarised, light settings) on 16 vCPUs (AMD EPYC), summing to 42 s.", "r²SCAN relaxation (14 atoms, 96 k-points, 5 steps): 16 s on 16 vCPUs (AMD EPYC).", "r²SCAN single point with band energies, 3 runs (14 atoms, 108 k-points): from 15 s (bands at 16 k-points) to 39 s (bands at 89 k-points) on 16 vCPUs, summing to 75 s.", "Together these used 40 vCPU-minutes."]}}